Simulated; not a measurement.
{"formula": "MnTeSe", "space_group": "F-43m", "property": "band gap", "method": {"name": "HSE06, without phonons or spin–orbit coupling", "program": "dft", "known_error": "In our tests HSE06 left no gap in two magnets that are measured to have one of about 1 eV or more."}, "notes": ["The calculation keeps the crystal's symmetry, so it could miss a gap that needs orbitals or charges to order, or atoms to pair.", "The remaining notes are on the crystal's structure and ground state.", "r²SCAN can give a metal moments that are too large, or that the real one lacks, and can choose the wrong order.", "r²SCAN's large moments on Mn made several metals' volumes over 5% too large in our tests."], "caution": "The crystal's structure or ground state is in some doubt; see the notes after the results.", "structure": {"cell": {"a": 10.592}, "sites": [["Mn", "16e", 0.1134, 0.1134, 0.1134], ["Te", "16e", 0.3699, 0.3699, 0.3699], ["Se", "16e", 0.879, 0.879, 0.879]], "relaxed_in": "r²SCAN", "starting_structure": "a calculated one from the Open Quantum Materials Database"}, "values": {"band_gap_eV": 0.0}, "ground_state": {"method": "r²SCAN", "program": "dft", "energy_above_hull_meV_per_atom": 83, "band_gap_eV": 0.0, "band_gap_with_spin_orbit_eV": 0.0, "magnetic_order": "antiferromagnetic"}, "notes_on_the_results": {"notes": ["The bands touch, cross or nearly do, so any gap is under 0.05 eV.", "The band edges aren't followed once the gap has closed, so how far the bands overlap or have crossed is unknown.", "The remaining notes are on the crystal's structure and ground state.", "In its magnetic order, a distortion strains the crystal by up to 2.0% and shifts atoms by up to 0.07 Å, which is averaged out in the structure that is given.", "The ground state's bands, in r²SCAN, touch or overlap only slightly, and that functional can close a real gap.", "Spin–orbit coupling takes the ground state's density of states at the Fermi level from 0.15 to 0.22 per eV per atom."]}, "run_times": {"this_property": ["HSE06 single point with band energies, 2 runs (24 atoms, 32 k-points, bands at 2 k-points, spin-polarised): 79 s to 1.7 min each on 32 vCPUs (AMD EPYC).", "PBEsol+U single point, 2 runs (24 atoms, 4 k-points, spin-polarised): 8 to 10 s each on 4 vCPUs (AMD EPYC).", "PBEsol+U search for the lowest filling of the orbitals (24 atoms, 4 k-points, spin-polarised, light settings): 33 s on 4 vCPUs (AMD EPYC).", "Together these used 99 vCPU-minutes."]}}